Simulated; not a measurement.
{"formula": "Pd5CdP", "space_group": "P4/mmm", "property": "surface energy and work function", "of": {"face": "(0 0 1)", "terminations": ["PdCd, with 2 Pd at 2.10 Å beneath it as cut", "2 Pd, with P at 1.39 Å beneath it as cut"]}, "method": {"name": "r²SCAN on a slab", "program": "dft", "known_error": "In our r²SCAN tests, work functions were 0.2 eV too low on average and up to 0.7 (37 faces of 16 crystals), and five elements' mean surface energies within 21% of measurement; compounds' are untested."}, "notes": ["The surface stress is rough: in our test on one face of a metal, it went from 0.8 to 1.9 N/m with the mesh and the thickness.", "The cut breaks 25.8 Pd–Cd (2.88 Å) and 25.8 Pd–Pd (2.88 Å) bonds per nm², for the two new faces together.", "The slab's two sides differ, so its energy and stress are their means, and any pair of numbers is in the order of the terminations.", "The slab is bare and stoichiometric. A learned potential (PET-OMat) chose its cut and starting positions, from which r²SCAN relaxed it, with its middle held. A reconstruction may have been missed, and no other thickness was tried."], "values": {"mean_surface_energy_J_per_m2": 1.37, "work_function_eV": [4.46, 5.01], "mean_tensile_surface_stress_averaged_over_directions_N_per_m": 1.7, "outer_atoms_move_out_from_slab_middle_A": [{"Pd": -0.09, "Cd": 0.01}, {"Pd": -0.13}]}, "structure": {"cell": {"a": 3.936, "c": 6.996}, "sites": [["Pd", "1a", 0, 0, 0], ["Pd", "4i", 0, 0.5, 0.3006], ["Cd", "1c", 0.5, 0.5, 0], ["P", "1b", 0, 0, 0.5]], "relaxed_in": "r²SCAN", "starting_structure": "a calculated one from the Materials Project", "slab": {"atoms": 28, "thickness_A": 14.0, "surface_cell": {"a": 5.57, "b": 5.57, "gamma": 90.0}}}, "ground_state": {"method": "r²SCAN", "program": "dft", "energy_above_hull_meV_per_atom": 0, "magnetic_order": "none"}, "notes_on_the_results": {"notes": ["Relaxing doubles the face's cell."]}, "run_times": {"this_property": ["The learned potential PET-OMat, first guess at the structure, which DFT may not use (7 atoms): 9 s on 4 vCPUs (AMD EPYC).", "The learned potential PET-OMat, screening and relaxations of candidate slabs, 3 runs (at most 112 atoms): from 34 s (1 face) to 2.9 min (13 faces) on 16 vCPUs, summing to 4.2 min.", "r²SCAN relaxation in a fixed cell, 5 runs (cell with vacuum): from 28 s (28 atoms, 49 k-points, 4 steps) to 91 s (56 atoms, 25 k-points, 5 steps) on 16 vCPUs (AMD EPYC), summing to 4.5 min.", "r²SCAN single point, 8 runs: from 18 s (14 atoms, 10×10×10 k-mesh) to 94 s (56 atoms, 56 k-points, cell with vacuum) on 16 vCPUs, summing to 6.3 min.", "r²SCAN single point, 2 runs (7 atoms): 22 s (1,904 k-points) and 31 s (1,862 k-points) on 4 vCPUs (AMD EPYC).", "Together these used 4.1 vCPU-hours.", "These runs were for 5 cuts of its faces together."]}}